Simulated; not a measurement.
{"formula": "K2LiAlP2", "space_group": "Ibam", "property": "point defect", "of": {"defect": "K vacancy"}, "method": {"name": "HSE06 supercell at one k-point, with the atoms held where r²SCAN left them after a search in PBEsol, and corrected for its size", "program": "VASP 6.6.1, with our DFT code for the band gap and the permittivities, and pydefect 0.10.1 for the correction"}, "notes": ["Charges from +1 to −1 were calculated, in a supercell of 60 atoms whose images lie 12.1 Å apart. There, at one mean-value k-point, away from Γ, VASP relaxed five defect structures with PBEsol, and then, with r²SCAN, the best at each charge that the defect held. A relaxation stops, often at its first step in the second functional, once it is predicted to gain under 4 meV more in the first or 8 meV in the second, and that gain is counted. One that runs out of steps may have up to 50 meV left. The size correction (after Kumagai and Oba) uses a static permittivity of 8.3 to 11.1 by axis.", "The remaining notes are on the crystal's structure and ground state.", "The gap in r²SCAN is typically 20 to 30% too narrow, by our tests."], "caution": "Some of these results are doubtful; see the notes after them.", "structure": {"cell": {"a": 6.145, "b": 14.741, "c": 6.092}, "sites": [["K", "8j", 0.2265, 0.1741, 0], ["Li", "4a", 0, 0, 0.25], ["Al", "4b", 0.5, 0, 0.25], ["P", "8j", 0.2207, 0.4114, 0]], "relaxed_in": "r²SCAN", "starting_structure": "a calculated one from the Materials Project"}, "values": {"host_band_gap_eV": 2.64, "stable_charges": [0, -1], "further_charges_may_be_stable": true, "transition_levels": [{"charges": "0/-1", "above_valence_band_eV": null, "below_conduction_band_eV": null}]}, "ground_state": {"method": "r²SCAN", "program": "our DFT code", "energy_above_hull_meV_per_atom": 0, "magnetic_order": "none"}, "notes_on_the_results": {"notes": ["VASP then ran HSE06 on two of the defect's structures and on the perfect cell, with the atoms held. Those are the states that were stable in r²SCAN or might become so, and the hybrid hasn't tested any other charge. The valence-band top is the perfect cell's highest level, moved by r²SCAN's step from its k-point to the true top, and the gap of 2.6 eV is HSE06's by our DFT code.", "As the Fermi level rises through the gap, the defect's charge goes from 0 to −1. (0/−1) isn't settled: at a charge of 0, no state was found that holds its hole, but with a calculated band mass of 1.7 free-electron masses that would be bound too tightly for a hydrogen-like model. It isn't known whether the defect can turn positive.", "Counting from the valence-band top, the study from r²SCAN's energies, in the same gap, has (0/−1) not settled.", "At a charge of −1, its 2 nearest Li (at first 3.29 Å away) move about 0.15 Å inwards, its 6 nearest P (at first 3.29 to 3.89 Å away) move about 0.05 Å outwards, its 2 nearest Al (at first 3.43 Å away) move about 0.05 Å inwards, and its 4 nearest K (at first 3.80 Å away) move about 0.2 Å inwards.", "In HSE06 some of the charge is in a band at a charge of 0, so that state is left out.", "These further numbers aren't settled. A state at a charge of 0 isn't counted, since some of the charge is in a band. If it is counted, then by HSE06's own states, at 0 and −1, (0/−1) lies 0.34 eV above the valence-band top. The energy of so spread a hole depends on the cell. At its one k-point, the perfect crystal's highest filled level lies 0.00 eV below the valence-band top, and the hole gains up to 0.09 eV by exchange with itself.", "HSE06 often makes so wide a gap too narrow, by a few tenths of an eV or, in the widest, by over 2 eV, so levels may lie further from one edge or both than is given, and one just inside the true gap may be missed."], "on_the_method": {"known_error": "This sort of defect wasn't checked systematically, but donors' levels deeper than 0.1 eV were 0.3 eV from measured ones on average, and anion vacancies' 0.5 eV."}}, "run_times": {"this_property": ["Our DFT code, r²SCAN single point (12 atoms, 32 k-points): 4 s on 4 vCPUs (AMD EPYC).", "Our DFT code, HSE06 single point with band energies (12 atoms, 32 k-points, bands at 8 k-points): 2.7 min on 16 vCPUs (Intel Xeon).", "Our DFT code, r²SCAN single point with band energies (12 atoms, 64 k-points, bands at 4 k-points): 10 s on 4 vCPUs (Intel Xeon).", "Our DFT code, r²SCAN DFPT Γ-point phonons, permittivity and Born charges with their ground state (12 atoms, 64 k-points, further k-points of its own for the field's response): 33 s on 4 vCPUs (AMD EPYC).", "pydefect, finite-size charge corrections, 9 runs: 2 to 3 s each on 4 vCPUs (AMD EPYC), summing to 25 s.", "Its runs, timed or not, include those on the perfect crystal, and the semilocal search for the defect's structures."]}}